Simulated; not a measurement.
{"material": "amorphous Bi₃₅Al₁₉Te₄₆ oxide", "nominal_atomic_percent": {"Al": 6.96, "Bi": 12.82, "O": 63.37, "Te": 16.85}, "how_its_cells_were_made": "The learned potential PET-MAD-S 1.6 cooled 6 melts of about 101 atoms (starting temperature 3200 to 3900 K) at 71 to 85 K/ps, with its pressure corrected to DFT's, to 45% of their starting temperature, and then to 300 K in a few ps. VASP, in r²SCAN+rVV10 without spin, then relaxed each glass's atoms and volume at 0 K. Springs kept the hot anions from pairing. So fast a quench leaves more disorder than a real glass has, and the composition may really crystallise or unmix.", "cell": "Number 5 of 6. One cell's values scatter about the glass's.", "atoms_in_the_cell": {"Al": 7, "Bi": 13, "O": 64, "Te": 17}, "structure": {"method": "A learned potential's quench, last relaxed in r²SCAN+rVV10 by our DFT code.", "cubic_cell_side_angstrom": 11.848, "positions_angstrom": {"Al": [[6.97, 6.27, 0.88], [9.02, 7.64, 2.78], [1.35, 2.43, 7.68], [4.64, 8.62, 0.18], [8.3, 1.84, 0.38], [5.75, 0.6, 1.95], [4.15, 9.49, 9.05]], "Bi": [[5.48, 3.22, 7.53], [5.62, 6.32, 9.44], [8.32, 0.49, 4.42], [8.23, 10.59, 0.92], [10.27, 3.25, 6.54], [11.15, 10.13, 3.13], [2.35, 8.66, 3.53], [9.93, 0.01, 8.76], [3.56, 5.84, 1.33], [1.38, 8.9, 11.49], [0.11, 3.7, 10.38], [1.45, 7.93, 8.07], [9.65, 4.38, 2.01]], "O": [[9.17, 11.44, 2.64], [9.66, 1.3, 7.16], [6.66, 4.43, 8.92], [3.61, 0.71, 6.12], [5.22, 2.36, 1.6], [7.32, 5.68, 11.05], [5.01, 10.88, 8.32], [9.96, 8.86, 1.95], [10.95, 1.7, 10.21], [9.76, 4.49, 11.58], [3.96, 9.57, 1.61], [7.83, 2.69, 10.72], [2.26, 10.84, 11.52], [5.19, 5.85, 7.32], [6.43, 10.63, 2.3], [1.96, 2.81, 9.49], [4.04, 4.6, 10.26], [3.14, 7.67, 11.77], [11.68, 3.21, 8.19], [0.04, 5.2, 6.07], [0.32, 8.36, 4.11], [9.68, 9.16, 8.45], [6.77, 1.38, 3.38], [2.55, 6.36, 6.26], [8.1, 4.63, 3.77], [7.87, 11.2, 8.91], [7.35, 7.56, 8.72], [1.27, 0.65, 7.77], [0.49, 3.29, 2.96], [10.17, 2.38, 4.33], [7.05, 10.63, 4.98], [4.54, 1.98, 9.3], [1.3, 9.48, 1.89], [9.26, 0.31, 11.42], [2.45, 3.63, 6.91], [6.55, 1.37, 7.78], [0.6, 2.36, 0.21], [2.29, 1.83, 3.9], [5.92, 7.62, 0.76], [9.99, 9.5, 4.93], [1.84, 4.54, 0.7], [5.94, 5.05, 1.61], [4.03, 8.2, 7.77], [0.95, 11.45, 5.11], [3.33, 4.13, 2.83], [9.97, 2.08, 1.13], [7.85, 3.24, 1.58], [11.65, 7.47, 9.58], [7.5, 8.31, 3.33], [2.38, 9.29, 9.41], [2.54, 6.76, 2.92], [10.8, 9.84, 10.87], [8.56, 6.37, 1.64], [0.64, 9.66, 7.16], [8.95, 7.49, 6.48], [5.67, 5.77, 4.75], [0.39, 2.41, 5.82], [7.05, 3.53, 6.0], [7.14, 0.61, 0.79], [5.06, 9.22, 10.48], [4.44, 0.13, 3.37], [9.92, 6.83, 4.07], [6.34, 8.13, 6.11], [4.53, 0.14, 0.63]], "Te": [[6.16, 9.5, 3.8], [7.83, 8.75, 7.34], [6.19, 0.21, 9.23], [1.92, 11.1, 6.66], [10.72, 7.84, 5.47], [4.05, 1.55, 4.55], [1.77, 4.8, 5.53], [6.24, 3.5, 2.71], [3.0, 11.23, 1.36], [10.05, 8.34, 10.1], [8.4, 4.37, 10.15], [4.62, 7.19, 6.12], [7.39, 5.29, 5.38], [3.55, 2.85, 10.6], [0.11, 1.67, 4.09], [11.11, 0.92, 0.13], [2.13, 3.03, 1.88]]}}, "density": {"method": "The volume that VASP's r²SCAN+rVV10 gave after the learned potential's quench.", "known_error": "It was 4% from the measured density (root mean square) in 45 oxide glasses and dense films.", "g_per_cm3": 6.09}, "thermal_conductivity": {"method": "Calculated by the harmonic theory of Allen and Feldman, in r²SCAN+rVV10 without spin, by our plane-wave PAW DFT code. That relaxed the cell's atoms again at its volume, to 0.003 eV/Å, and found its force constants by perturbation theory, at 500 eV and Γ. They were interpolated to 4×4×4 wavevectors, with the long-ranged forces of the Born charges. A mode's diffusivity sums its couplings to the others by the heat flux, and we gave that sum's delta function a Gaussian's standard deviation of 0.91 meV, which is four spacings of the lower half of the modes. The modes have Bose–Einstein statistics, and the structure is frozen at every temperature. Anharmonicity, the long free paths of sound waves, any electrons' heat and a film's interfaces are left out.", "known_error": "It usually reads low, and it failed its check on films. For about 55 bulk oxide glasses at room temperature, it gave a median 0.8 of the measured value, and 0.65 to 1.1 for eight in ten. About a quarter of those were measured as diffusivities, which we multiplied by our own heat capacities. For 19 oxide and nitride films the median was 0.8 too, but that range was 0.5 to 1.6, and it predicted the changes between one laboratory's films no better than assuming none. In–Zn and In–Ga–Zn oxides read 0.45 to 0.75, and no oxide of Hf or Zr could be checked. Other temperatures are nearly unchecked, and the cold values can be much lower still, as Si₃N₄'s was at 100 K.", "cautions": ["Some of these results are doubtful; see the notes after them."], "at_300_k_w_per_m_k": 0.427, "along_x_y_and_z_at_300_k_w_per_m_k": [0.467, 0.42, 0.394], "by_temperature_w_per_m_k": {"100 K": 0.247, "150 K": 0.316, "200 K": 0.365, "250 K": 0.401, "300 K": 0.427, "400 K": 0.461, "500 K": 0.48, "600 K": 0.491}, "notes_on_the_results": {"cautions": ["In this cell, some interpolated modes away from Γ are imaginary, and are left out."]}}, "dielectric_response": {"method": "Perturbation theory in r²SCAN+rVV10 by our DFT code, on a shifted 2×2×2 mesh, with the ions' part from the harmonic modes at Γ. One soft mode can dominate that part in a cell.", "known_error": "These weren't themselves checked against measurements. In 356 oxide cells both constants were a median 2% above those of a method in VASP, whose static constant erred by about 25% against measured oxides. That one was 1.6 to 1.8 times too high for five of nine films with much La or Zr, and only 0.4 to 0.6 of the four highest measured constants, those of Nb₂O₅, SrTa₂O₆, LaLuO₃ and a bismuth borate.", "electronic_dielectric_constant": 4.24, "static_dielectric_constant": 22.1, "mean_born_charges_e": {"Al": 2.93, "Bi": 4.01, "O": -2.15, "Te": 3.83}}, "run_times": ["r²SCAN+rVV10 relaxation, perturbation theory with a field and Allen–Feldman sums in our DFT code (101 atoms): 774 s on 16 vCPUs (AMD EPYC)."]}